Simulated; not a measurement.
{"formula": "PdSe4S2Br2", "space_group": "P-1", "property": "orbital make-up of the electronic states", "method": {"name": "r²SCAN+rVV10, with Löwdin's projections of the states", "program": "our DFT code", "known_error": "In our tests on 61 crystals, our DFT code and VASP agreed within 0.05 eV on a centre and 1 point on a share nine times in ten, but another choice of orbitals often changes a share by 10 to 60% of itself, and typically moves a centre by 0.1 eV, or by 0.3 for an early metal's d and 0.7 for a metal's p."}, "notes": ["Our DFT code projects the states on free atoms' orbitals, made orthogonal by Löwdin's method, and our own script averages over energy, so counts and shares are approximate.", "A shell's centre is the mean energy of the middle 80% of its filled states, over all its element's atoms, and its marks are the means around their 10% and 90% points. Its count includes its share of the bonds, so a formally empty shell has one too.", "Energies are from the valence-band top, and states are counted down to −12 eV, or −17 for Se 4p, S 3p and Br 4p. A shell may have gaps between its marks, so its centre is a mean and needn't be a level. Weight in a distant band can pull a mark far out, and the centre too.", "The shares of the highest filled and the lowest empty state are means over any states that are degenerate with them. Those within 0.3 eV can differ, since a flatter band nearby can outweigh that state.", "The rest of the states lies in shells that aren't named, such as most elements' outer s, or in no orbital, as between the atoms. Most metals' empty p shells aren't projected on, so their neighbours' counts and shares take in part of that weight.", "These states are calculated without spin–orbit coupling, which would split Br 4p and Se 4p."], "caution": "The crystal's structure or ground state is in some doubt; see the notes after the results.", "values": {"filled_shells": {"Pd 4d": {"electrons_per_atom": 9.0, "centre_eV": -2.31, "lower_mark_eV": -4.7, "upper_mark_eV": -0.6}, "Se 4p": {"electrons_per_atom": 3.9, "centre_eV": null, "lower_mark_eV": null, "upper_mark_eV": -0.7}, "S 3p": {"electrons_per_atom": 4.2, "centre_eV": null, "lower_mark_eV": null, "upper_mark_eV": -0.7}, "Br 4p": {"electrons_per_atom": 5.4, "centre_eV": -2.21, "lower_mark_eV": -4.5, "upper_mark_eV": -0.6}}, "shares_within_0.3_eV_of_the_valence_band_top_percent": {"Se 4p": 46, "S 3p": 20, "Br 4p": 17, "Pd 4d": 12, "the rest": 4}, "shares_within_0.3_eV_of_the_conduction_band_bottom_percent": {"Se 4p": 41, "Pd 4d": 28, "Br 4p": 19, "S 3p": 4, "the rest": 9}, "shares_of_the_highest_filled_state_percent": {"Se 4p": 55, "S 3p": 24, "Pd 4d": 8, "Br 4p": 7, "the rest": 5}, "shares_of_the_lowest_empty_state_percent": {"Se 4p": 48, "Pd 4d": 26, "Br 4p": 14, "S 3p": 1, "the rest": 10}}, "structure": {"cell": {"a": 4.294, "b": 7.616, "c": 8.101, "alpha": 64.29, "beta": 83.46, "gamma": 83.99}, "sites": [["Pd", "1a", 0, 0, 0], ["Se", "2i", 0.1492, 0.2321, 0.4816], ["Se", "2i", 0.1811, 0.7316, 0.2736], ["S", "2i", 0.0448, 0.5115, 0.7482], ["Br", "2i", 0.3946, 0.8591, 0.8392]], "relaxed_in": "r²SCAN+rVV10", "starting_structure": "a calculated one, made by putting other elements into a structure from the Materials Project or the Crystallography Open Database and relaxing it with the learned potential PET-OMat"}, "ground_state": {"method": "r²SCAN+rVV10", "program": "our DFT code", "energy_above_hull_meV_per_atom": 28, "magnetic_order": "none"}, "notes_on_the_results": {"notes": ["Part of Se 4p lies far down, among the s bands, which pull its lower mark down to −8.0 eV, and can pull its centre too, which comes out at −3.54 eV, so neither is given as a value.", "Part of S 3p lies far down, among the s bands, which pull its lower mark down to −7.8 eV, and can pull its centre too, which comes out at −3.24 eV, so neither is given as a value.", "The remaining notes are on the crystal's structure and ground state.", "The crystal's relaxation moved far from the starting structure.", "In our tests on compounds of Rh, Ir, Pd, Pt or Au with oxygen or a halogen, so narrow a gap in r²SCAN+rVV10 was typically 45 to 65% narrower than HSE06's, which may itself be too wide."]}, "run_times": {"this_property": ["Our DFT code, r²SCAN+rVV10 single point with density of states (9 atoms, 96 k-points, 832-point k-mesh for the density of states): 49 s on 16 vCPUs (Intel Xeon)."]}}